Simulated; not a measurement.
{"material": "amorphous Si₆₀La₂₄B₁₆ oxide", "nominal_atomic_percent": {"B": 5.71, "La": 8.57, "O": 64.29, "Si": 21.43}, "how_its_cells_were_made": "The learned potential PET-MAD-S 1.6 cooled 6 melts of about 98 atoms (starting temperature 4000 to 4500 K) at 110 to 120 K/ps, with its pressure corrected to DFT's, to 45% of their starting temperature, and then to 300 K in a few ps. VASP, in r²SCAN+rVV10 without spin, then relaxed each glass's atoms and volume at 0 K. Springs kept the hot anions from pairing. So fast a quench leaves more disorder than a real glass has, and the composition may really crystallise or unmix.", "cell": "Number 4 of 6. One cell's values scatter about the glass's.", "atoms_in_the_cell": {"B": 5, "La": 9, "O": 63, "Si": 21}, "structure": {"method": "A learned potential's quench, last relaxed in r²SCAN+rVV10 by our DFT code.", "cubic_cell_side_angstrom": 11.235, "positions_angstrom": {"B": [[2.63, 4.91, 10.89], [5.96, 1.62, 2.25], [1.43, 6.27, 6.7], [6.73, 5.25, 5.63], [4.96, 9.75, 6.62]], "La": [[7.12, 10.35, 1.23], [3.89, 7.3, 8.57], [0.13, 6.7, 3.3], [1.25, 10.35, 5.83], [7.1, 4.76, 2.32], [4.83, 0.97, 5.14], [4.57, 2.59, 11.21], [9.56, 6.93, 6.86], [3.14, 4.05, 3.08]], "O": [[2.98, 8.28, 0.69], [4.12, 0.92, 9.75], [5.35, 5.94, 9.49], [5.43, 5.35, 6.28], [1.44, 0.53, 7.63], [6.87, 7.56, 3.7], [6.41, 1.33, 0.97], [10.94, 0.83, 0.25], [2.77, 10.36, 2.26], [1.71, 8.47, 4.41], [5.04, 8.78, 2.27], [8.07, 9.79, 3.65], [2.68, 0.73, 4.3], [9.43, 0.13, 2.33], [0.73, 0.77, 2.64], [3.06, 1.79, 1.84], [7.99, 8.7, 11.16], [10.67, 1.55, 6.37], [1.24, 8.31, 9.93], [0.56, 7.24, 1.12], [4.62, 10.38, 0.42], [5.49, 2.89, 2.48], [5.72, 2.8, 6.95], [6.08, 10.59, 6.54], [0.69, 4.23, 3.16], [1.51, 5.71, 7.99], [9.49, 5.06, 2.7], [7.76, 5.86, 6.23], [9.86, 3.27, 4.58], [9.43, 7.54, 4.44], [6.28, 10.64, 9.88], [6.79, 4.49, 4.52], [10.56, 1.55, 8.99], [3.96, 9.43, 9.29], [3.77, 10.11, 6.17], [0.99, 3.17, 7.75], [2.63, 6.94, 6.36], [0.15, 8.68, 7.51], [7.9, 8.72, 6.02], [5.11, 6.05, 2.56], [4.38, 7.77, 4.56], [0.37, 6.15, 5.91], [5.48, 8.59, 7.2], [8.35, 2.75, 6.72], [2.36, 3.97, 9.88], [3.53, 4.17, 7.63], [7.57, 8.12, 8.47], [9.9, 7.73, 9.43], [2.37, 6.21, 10.58], [8.06, 10.5, 7.99], [7.92, 6.21, 10.21], [2.47, 6.11, 3.84], [7.23, 4.24, 8.64], [5.94, 0.58, 3.15], [3.2, 4.47, 0.76], [10.11, 2.6, 2.03], [3.94, 3.26, 5.2], [10.52, 10.31, 4.61], [8.63, 0.96, 4.77], [10.78, 10.22, 9.64], [7.09, 1.66, 8.79], [8.65, 0.31, 10.37], [6.43, 4.23, 11.19]], "Si": [[2.82, 7.38, 4.75], [2.06, 4.2, 8.29], [8.07, 8.35, 4.45], [2.36, 0.65, 2.72], [7.15, 2.9, 7.77], [3.77, 9.44, 1.43], [0.36, 1.66, 7.72], [7.08, 9.29, 7.33], [9.25, 10.93, 3.94], [4.61, 10.68, 10.01], [10.38, 3.79, 3.12], [4.64, 3.96, 6.46], [7.52, 0.18, 9.2], [11.16, 8.77, 9.09], [6.69, 5.17, 9.9], [1.68, 7.53, 0.06], [8.3, 7.77, 9.91], [9.37, 2.15, 5.61], [10.65, 1.11, 1.8], [5.29, 7.46, 3.26], [10.26, 0.42, 10.09]]}}, "density": {"method": "The volume that VASP's r²SCAN+rVV10 gave after the learned potential's quench.", "known_error": "It was 4% from the measured density (root mean square) in 45 oxide glasses and dense films.", "g_per_cm3": 3.4}, "thermal_conductivity": {"method": "Calculated by the harmonic theory of Allen and Feldman, in r²SCAN+rVV10 without spin, by our plane-wave PAW DFT code. That relaxed the cell's atoms again at its volume, to 0.003 eV/Å, and found its force constants by perturbation theory, at 500 eV and Γ. They were interpolated to 4×4×4 wavevectors, with the long-ranged forces of the Born charges. A mode's diffusivity sums its couplings to the others by the heat flux, and we gave that sum's delta function a Gaussian's standard deviation of 1.4 meV, which is four spacings of the lower half of the modes. The modes have Bose–Einstein statistics, and the structure is frozen at every temperature. Anharmonicity, the long free paths of sound waves, any electrons' heat and a film's interfaces are left out.", "known_error": "It usually reads low, and it failed its check on films. For about 55 bulk oxide glasses at room temperature, it gave a median 0.8 of the measured value, and 0.65 to 1.1 for eight in ten. About a quarter of those were measured as diffusivities, which we multiplied by our own heat capacities. For 19 oxide and nitride films the median was 0.8 too, but that range was 0.5 to 1.6, and it predicted the changes between one laboratory's films no better than assuming none. In–Zn and In–Ga–Zn oxides read 0.45 to 0.75, and no oxide of Hf or Zr could be checked. Other temperatures are nearly unchecked, and the cold values can be much lower still, as Si₃N₄'s was at 100 K.", "at_300_k_w_per_m_k": 0.69, "along_x_y_and_z_at_300_k_w_per_m_k": [0.685, 0.683, 0.702], "by_temperature_w_per_m_k": {"100 K": 0.378, "150 K": 0.5, "200 K": 0.584, "250 K": 0.645, "300 K": 0.69, "400 K": 0.752, "500 K": 0.792, "600 K": 0.818}}, "dielectric_response": {"method": "Perturbation theory in r²SCAN+rVV10 by our DFT code, on a shifted 2×2×2 mesh, with the ions' part from the harmonic modes at Γ. One soft mode can dominate that part in a cell.", "known_error": "These weren't themselves checked against measurements. In 356 oxide cells both constants were a median 2% above those of a method in VASP, whose static constant erred by about 25% against measured oxides. That one was 1.6 to 1.8 times too high for five of nine films with much La or Zr, and only 0.4 to 0.6 of the four highest measured constants, those of Nb₂O₅, SrTa₂O₆, LaLuO₃ and a bismuth borate.", "electronic_dielectric_constant": 2.67, "static_dielectric_constant": 8.73, "mean_born_charges_e": {"B": 2.12, "La": 3.92, "O": -1.84, "Si": 3.32}}, "run_times": ["r²SCAN+rVV10 relaxation, perturbation theory with a field and Allen–Feldman sums in our DFT code (98 atoms): 496 s on 16 vCPUs (AMD EPYC)."]}